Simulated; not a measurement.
{"formula": "La2Ni3AlGe4", "space_group": "P-4m2", "property": "optical response and colour of a metal", "method": {"name": "r²SCAN", "program": "dft", "known_error": "In our tests on 21 metals, its reflectance near 633 nm missed the measured one by 4 percentage points in the median, but by 19 to 28 in copper, TiN and AuAl₂, and in an earlier test by 38 in VN."}, "notes": ["The spectrum is that of independent particles, without local fields or spin–orbit coupling. The free electrons' damping isn't calculated, but taken as 0.1 eV. The transitions between bands are smeared by 0.1 eV, and their lifetimes, which would smooth peaks and dips, are left out.", "A reflectance is a flat surface's at normal incidence, and the colour is that of its mirror reflection in daylight. They and ε are means over polarisations. The film is free-standing and has that mean ε, and the sunlight is AM1.5G. The sphere is far smaller than the wavelength, and a value for a range is a mean over photon energy.", "r²SCAN misplaces the f levels of La, so the transitions from or to them are unreliable.", "The lowest plasmon is taken as the first energy at which ε₁ rises through zero with an ε₂ under 2, or under 5 if that zero is sharp. The strongest peak of energy loss can lie far higher. Over 8 eV ε₁ often grazes zero, so the plasmon can be many eV wide, and another zero could have counted. Its energy hasn't been tested against measurement."], "values": {"unscreened_plasma_energy_of_free_electrons_eV": 4.17, "least_unscreened_plasma_energy_over_polarisations_eV": 2.37, "polarisation_of_plasmon_and_onset": "across c", "lowest_plasmon_eV": 15.13, "interband_onset_eV": null, "reflectance_percent": {"450 nm": 46, "550 nm": 45, "633 nm": 46, "650 nm": 47}, "permittivity_at_633_nm": {"ε1": 2.8, "ε2": 15}, "interband_ε2": {"0.5 eV": 43, "0.75 eV": 27, "1 eV": 22, "1.25 eV": 18, "1.5 eV": 16, "2 eV": 15, "3 eV": 14, "5 eV": 12}, "colour_CIELAB": {"L*": 73, "a*": 1, "b*": -1, "C*": 1}, "sunlight_absorbed_by_an_opaque_piece_percent": 47, "daylight_through_a_10_nm_film_percent": 29, "width_of_hyperbolic_range_eV": 0.0, "absorption_of_a_small_sphere_in_water_um2_per_um3": {"400 to 700 nm": 14, "700 to 1350 nm": 7.2}, "mean_interband_ε2_from_800_to_2500_nm": 23}, "structure": {"cell": {"a": 4.166, "c": 10.186}, "sites": [["La", "2g", 0, 0.5, 0.2612], ["Ni", "1a", 0, 0, 0], ["Ni", "2g", 0, 0.5, 0.6181], ["Al", "1b", 0.5, 0.5, 0], ["Ge", "1c", 0.5, 0.5, 0.5], ["Ge", "1d", 0, 0, 0.5], ["Ge", "2g", 0, 0.5, 0.856]], "relaxed_in": "r²SCAN", "starting_structure": "a calculated one from the Alexandria database"}, "ground_state": {"method": "r²SCAN", "program": "dft", "energy_above_hull_meV_per_atom": 71, "magnetic_order": "none"}, "notes_on_the_results": {"notes": ["The free electrons' plasma energy is 4.17 eV (4.8 across c and 2.4 along c). The plasmon is given for light polarised across c, where the crystal conducts best. That polarisation's ε₁ first rises through zero at 1.43 eV, but with an ε₂ of 16 that is too damped to count as a plasmon. The lowest zero that is sharp, or has little loss, is the plasmon at 15.13 eV.", "Up to 8 eV, the mean ε₂ of the transitions between bands has a local peak of 13 at 4.8 eV. For light polarised across c, the ε₂ of the transitions between bands is already over 1 at 0.3 eV, the lowest energy that is looked at, so no onset is given. A clear window, in which it stays under 1 just above the plasmon, is looked for only where the plasmon lies under 5 eV.", "The absorption of a small sphere of it in water has no strong, clear peak between 0.5 and 5 eV, but rises to 43 μm² per μm³ by 5 eV. The sphere's plasmon needs ε₁ near −3.5 and a small ε₂.", "From 1.08 eV to 1.42 eV, ε₁ is negative for one polarisation and positive for another, and that is the widest of several such stretches. But to count as hyperbolic it has to be larger in size than ε₂ in both, and no such range is 0.05 eV wide. Within that stretch it comes nearest at 1.32 eV, where ε is −2.7 + 16i across c and 3.5 + 20i along c."]}, "run_times": {"this_property": ["r²SCAN single point with independent-particle optics (10 atoms, 384 k-points, 192-point k-mesh for the optics, 161 bands, k·p interpolation between the k-points): 1.9 min on 4 vCPUs (AMD EPYC)."]}}